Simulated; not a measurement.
{"formula": "Ga17Al12", "space_group": "I-43m", "property": "optical response and colour of a metal", "method": {"name": "r²SCAN", "program": "dft", "known_error": "In our tests on 21 metals, its reflectance near 633 nm missed the measured one by 4 percentage points in the median, but by 19 to 28 in copper, TiN and AuAl₂, and in an earlier test by 38 in VN."}, "notes": ["The spectrum is that of independent particles, without local fields or spin–orbit coupling. The free electrons' damping isn't calculated, but taken as 0.1 eV. The transitions between bands are smeared by 0.1 eV, and their lifetimes, which would smooth peaks and dips, are left out.", "A reflectance is a flat surface's at normal incidence, and the colour is that of its mirror reflection in daylight. They and ε are means over polarisations. The film is free-standing and has that mean ε, and the sunlight is AM1.5G. The sphere is far smaller than the wavelength, and a value for a range is a mean over photon energy.", "The lowest plasmon is taken as the first energy at which ε₁ rises through zero with an ε₂ under 2, or under 5 if that zero is sharp. The strongest peak of energy loss can lie far higher. Over 8 eV ε₁ often grazes zero, so the plasmon can be many eV wide, and another zero could have counted. Its energy hasn't been tested against measurement."], "values": {"unscreened_plasma_energy_of_free_electrons_eV": 6.4, "lowest_plasmon_eV": 14.36, "interband_onset_eV": null, "reflectance_percent": {"450 nm": 92, "550 nm": 92, "633 nm": 92, "650 nm": 92}, "permittivity_at_633_nm": {"ε1": -60, "ε2": 21}, "interband_ε2": {"0.5 eV": 435, "0.75 eV": 224, "1 eV": 126, "1.25 eV": 74, "1.5 eV": 46, "2 eV": 19, "3 eV": 6.1, "5 eV": 1.2}, "plasmonic_quality_−ε1/ε2_at_633_nm": 2.9, "colour_CIELAB": {"L*": 97, "a*": 0, "b*": 0, "C*": 0}, "sunlight_absorbed_by_an_opaque_piece_percent": 8, "daylight_through_a_10_nm_film_percent": 8, "absorption_of_a_small_sphere_in_water_um2_per_um3": {"400 to 700 nm": 2.2, "700 to 1350 nm": 0.59}, "mean_interband_ε2_from_800_to_2500_nm": 157}, "structure": {"cell": {"a": 10.011}, "sites": [["Ga", "2a", 0, 0, 0], ["Ga", "8c", 0.1571, 0.1571, 0.1571], ["Ga", "24g", 0.1387, 0.1387, 0.4426], ["Al", "24g", 0.0967, 0.0967, 0.7084]], "relaxed_in": "r²SCAN", "starting_structure": "a calculated one from the Alexandria database"}, "ground_state": {"method": "r²SCAN", "program": "dft", "energy_above_hull_meV_per_atom": 109, "magnetic_order": "none"}, "notes_on_the_results": {"notes": ["With the transitions between bands, the lowest plasmon lies at 14.36 eV, where the mean ε₁ rises through zero and ε₂, with the free electrons' part, is 0.05.", "The mean ε₂ of the transitions between bands is already over 1 at 0.3 eV, the lowest energy that is looked at, so no onset is given. A clear window, in which it stays under 1 just above the plasmon, is looked for only where the plasmon lies under 5 eV.", "The absorption of a small sphere of it in water has no strong, clear peak between 0.5 and 5 eV, but rises to 22 μm² per μm³ by 5 eV. The sphere's plasmon needs ε₁ near −3.5 and a small ε₂."]}, "run_times": {"this_property": ["r²SCAN single point with independent-particle optics (29 atoms, 5×5×5 k-mesh, 278 bands, k·p interpolation between the k-points): 4.5 min on 4 vCPUs (Intel Xeon)."]}}